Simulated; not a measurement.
{"formula": "TaMn4Pt", "space_group": "F-43m", "property": "magnetic ground state among collinear orders", "method": {"name": "r²SCAN", "program": "dft", "known_error": "On metals of V to Ni other than oxides and halides in our tests, it told rightly whether a magnet has a net moment or is an antiferromagnet in 82 of 96, made strong magnets' net moments 14% too large on average, and gave moments to 13 of 22 that have no magnetic order. Its competing phases and elements may have used any of our builds. Put on one zero, their energies agreed within 0.13 meV per atom in nine of ten, but about one magnetic run in fifty ended in another state."}, "notes": ["The moments are spins alone, and a site's is that within a sphere whose radius is about 0.4 of its atom's shortest bond.", "The values with spin–orbit coupling rest on a further run, with no atom moved and the spins started along c. All the others leave it out.", "Plain r²SCAN's moments in the antiferromagnetic metals that we tested were about right where the measured ones are large, but 1 to 2 μB too high where those are about 2 μB or less. Plain r²SCAN also gives moments, small or large, to many metals that have no magnetic order."], "caution": "Some of these results are doubtful; see the notes after them.", "structure": {"cell": {"a": 6.901}, "sites": [["Ta", "4a", 0, 0, 0], ["Mn", "16e", 0.6235, 0.6235, 0.6235], ["Pt", "4c", 0.25, 0.25, 0.25]], "relaxed_in": "r²SCAN", "starting_structure": "a calculated one from the Alexandria database"}, "values": {"magnetic_order": "antiferromagnetic", "kind_of_order_is_decided_in_this_method": true, "net_moment_μB_per_formula_unit": 0.0, "site_moments_μB": {"Mn": [2.81, -2.81], "Pt": [0.16, -0.16]}, "with_spin_orbit": {"sizes_of_spin_moments_μB": {"Mn": 2.79, "Pt": 0.15}}, "without_it_on_the_same_k_points": {"sizes_of_spin_moments_μB": {"Mn": 2.8, "Pt": 0.15}}, "list_of_orders": [{"order": "the ground state's order (spins opposed in 1/3 of the Mn–Mn pairs at 2.43 Å and 2/3 at 4.21 Å)", "energy_meV_per_magnetic_atom": -192}, {"order": "spins opposed in 2/3 of the Mn–Mn pairs at 2.43 Å and 2/3 at 4.21 Å", "energy_meV_per_magnetic_atom": -152}, {"order": "spins opposed in 1/4 of the Mn–Mn pairs at 2.43 Å and half at 4.21 Å", "energy_meV_per_magnetic_atom": -138}, {"order": "spins opposed in half of the Mn–Mn pairs at 2.43 Å and half at 4.21 Å", "energy_meV_per_magnetic_atom": -114}, {"order": "parallel spins", "energy_meV_per_magnetic_atom": 0}]}, "ground_state": {"method": "r²SCAN", "program": "dft", "energy_above_hull_meV_per_atom": 220}, "notes_on_the_results": {"notes": ["By their coarse meshes of k-points, the list's energies can be several meV off.", "Spins are opposed in 2/3 of the Mn–Mn pairs at 2.41 Å and in none at 2.47 Å. The spins form (100) layers 1.7 Å apart, two up and two down.", "This is the lowest state found from 15 collinear starts. The list's distances and energies, per Mn, are from rougher runs with fewer k-points, on the structure relaxed from parallel spins. With the two compared states relaxed and with the full k-points, this state lies 204 meV per Mn below the state whose large Mn spins are parallel. The list leaves out further states, from −77 up.", "In its magnetic order, a distortion strains the crystal by up to 0.8% and shifts atoms by up to 0.04 Å, which is averaged out in the structure that is given."]}}